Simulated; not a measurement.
{"formula": "BiNbO4", "space_group": "C2/c", "property": "large polarons", "method": {"name": "r²SCAN, by Fröhlich's model and Feynman's solution of it, from the band masses, the Born charges and the vibrations at Γ", "program": "dft", "known_error": "In our tests on six simple semiconductors and halides, the electrons' coupling lay within 20% of the value that follows from measurements in five (listed by Devreese, arXiv:cond-mat/0004497) and was half of it in CuCl (whose measured phonon we took from memory), and holes, edges of d or f bands and compounds of Pb, Bi or Po weren't tested."}, "notes": ["Spin–orbit coupling is left out. Where an edge is made of the levels of Bi, other than s levels, it can change that carrier's mass severalfold, and the other values change with the mass.", "Masses are in electron masses, at the polar phonons' energy from each band edge, and α is the Fröhlich coupling. The model leaves out short-range forces, which can trap a carrier whatever its α.", "Here k is in the reciprocal vectors of the cell that is given.", "The remaining notes are on the crystal's structure and ground state.", "With spin–orbit coupling a gap in r²SCAN is usually too narrow, so it needn't be nearer the real one than the gap without."], "caution": "The crystal's structure or ground state is in some doubt; see the notes after the results.", "structure": {"cell": {"a": 7.176, "b": 11.265, "c": 5.112, "beta": 130.09}, "sites": [["Bi", "4e", 0, 0.134, 0.25], ["Nb", "4e", 0, 0.6002, 0.25], ["O", "8f", 0.1527, 0.2927, 0.6609], ["O", "8f", 0.2323, 0.4678, 0.1996]], "relaxed_in": "r²SCAN", "starting_structure": "a calculated one from the Alexandria database"}, "values": {"electron_frohlich_coupling": 3.09, "electron_polaron_binding_meV": 191, "electron_polaron_mass_m_e": 3.5, "hole_frohlich_coupling": 2.28, "hole_polaron_binding_meV": 140, "hole_polaron_mass_m_e": 1.5, "mean_longitudinal_polar_phonon_meV": 60}, "ground_state": {"method": "r²SCAN", "program": "dft", "energy_above_hull_meV_per_atom": 18, "magnetic_order": "none"}, "notes_on_the_results": {"notes": ["ε∞ is 6.14 and ε₀ is 60.0, and 1/ε∞ − 1/ε₀, as a mean over directions, is 0.146. The longitudinal polar modes that screen most lie between 25 and 97 meV. One mean stands for them only roughly.", "Electrons, at a point near k = (0.47, 0.03, −0.48): the conductivity mass is 1.4, and α uses ⟨√m⟩² = 1.8. Summed over the polar modes, α is 3.09, and with a mean phonon of 59 meV the length √(ħ/2mω) is 6.1 Å. The polaron is bound by 191 meV, and its mass is 3.5. With the band's anisotropy, the coupling adds to the polaron's mass, to first order, as α = 4.27 would in a round band. By direction and band, the masses run from about 0.55 to 13 or more, so one mass stands for them only roughly. The band is no ellipsoid, and by a rough estimate its warping could change the polaron's mass by a tenth to a fifth.", "Holes, at a point near k = (0.66, 0, −0.43): the conductivity mass is 0.85, and α uses ⟨√m⟩² = 0.96. Summed over the polar modes, α is 2.28, and with a mean phonon of 59 meV the length √(ħ/2mω) is 8.2 Å. The polaron is bound by 140 meV, and its mass is 1.5. With the band's anisotropy, the coupling adds to the polaron's mass, to first order, as α = 2.72 would in a round band. By direction and band, the masses run from about 0.51 to 4.6 or more, so one mass stands for them only roughly.", "Each band within 0.12 eV of an edge is calculated out to 0.4 Å⁻¹ from it, and interpolated smoothly between the calculated directions. The conductivity mass is from the carriers' mean squared speed in those bands, by Boltzmann's weights. Their kT is set to two fifths of the phonons' energy, so that a parabolic band's current would be carried at that energy.", "For the coupling and the range of masses, a band is taken as a parabola in each direction, which understates α and the polaron's mass where it flattens further out. Where it doesn't reach the phonons' energy, the parabola is fitted where it comes nearest to that, and is rough. In the coupling, a split-off band counts by its Boltzmann factor at 300 K, or is left out if it's over 0.04 eV away and flat in some direction. A polaron's mass is the conductivity mass times the factor that Feynman's whole solution gives for the ellipsoid that best fits its band.", "The remaining notes are on the crystal's structure and ground state.", "The crystal lies 18 meV per atom above another structure of this formula, a measured one (COD 1532718) in space group Pnna.", "Without spin–orbit coupling, a wide gap in r²SCAN of an oxide of Bi is typically within about 10% of the measured edge of absorption."]}, "run_times": {"this_property": ["r²SCAN DFPT Γ-point phonons, permittivity and Born charges with their ground state (12 atoms, 60 k-points, further k-points of its own for the field's response): 30 s on 16 vCPUs (AMD EPYC).", "r²SCAN single point with band energies, 2 runs (12 atoms, 60 k-points): 10 s (bands at 197 k-points) and 12 s (bands at 393 k-points) on 16 vCPUs (AMD EPYC).", "r²SCAN single point with band energies, 4 runs (12 atoms, 60 k-points): from 5 s (bands at 1 k-point) to 7 s (bands at 17 k-points) on 4 vCPUs (AMD EPYC), summing to 25 s.", "r²SCAN single point with band energies (12 atoms, 60 k-points, bands at 393 k-points): 66 s on 4 vCPUs (Intel Xeon).", "Together these used 20 vCPU-minutes."]}}